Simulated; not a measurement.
{"material": "amorphous La₃₆Ge₉Te₅₅ oxide", "family": "optical oxide films and glasses", "design": {"base": "Te", "second": "La", "second_percent": 36, "third": "Ge", "third_percent": 9, "fourth": null, "fourth_percent": 0}, "nominal_atomic_percent": {"Ge": 3.19, "La": 12.77, "O": 64.54, "Te": 19.5}, "method": "One cell of this glass, which learned potentials quenched from the melt and DFT then relaxed. One cell's values scatter about the glass's. Springs kept the hot anions from pairing. So fast a quench leaves more disorder than a real glass has, and the composition may really crystallise or unmix. VASP then calculated the cells in r²SCAN+rVV10 at one k-point, without spin. A cell counts as relaxed if no force is over 0.15 eV/Å. A learned potential proposes how the ions follow a strain or a field, and directions in which it slides are pinned. That can leave one cell's modulus a fifth too high. The moduli are Voigt's averages, an upper bound. Neighbours are counted within 1.32 times the cation's usual distance to its three nearest anions, and their means are over the cations. The mean bond length averages each kind of bond's median. The formation energy is from the elements' crystals and molecules, whose runs had their own cutoff and k-meshes, with no correction. The electrons' responses are plain r²SCAN's. The spectrum is of independent electrons on a finer mesh, with the empty bands raised by HSE06's shift. Tauc's line is fitted where α is 30,000 to 200,000 per cm, and no gap is given where it ends well below the cells' lowest transitions. The index is at 633 nm, from ε∞ in a finite field, with that spectrum's dispersion.", "check_against_measurements": {"summary": "Against measurements on dense films and bulk glasses of oxides and oxynitrides, this method's mean error, and its root-mean-square error in a change, were: density 1% low and 5% (45 cases); Young's modulus 18% low and 21% (29 cases); index 1% high and 3% (34 cases); dielectric constant κ 3% low and 37% (76 cases); Tauc gap 13% low and 23% (31 cases, and 1 with no value). Over amorphous materials of all sorts, they were 1% high and 2% for 50 bond lengths, and 1% high and 13% for 53 coordination numbers. No formation energy or thermal conductivity was compared.", "properties": {"density": {"bar": "met", "least_change_taken_as_resolved": "12%"}, "Young's modulus": {"bar": "missed, with an error in a change of 21% (23% among films), against a bar of 11% and 64% for predicting no change", "least_change_taken_as_resolved": "26%"}, "refractive index": {"bar": "missed, with an error in a change of 4.1% among films, against a bar of 3.5% and 19% for predicting no change", "least_change_taken_as_resolved": "7%"}, "dielectric constant κ": {"bar": "missed, with an error in a change of 37% (45% among films), against a bar of 15% and 90% for predicting no change", "least_change_taken_as_resolved": "57%"}, "Tauc gap": {"bar": "missed, with an error in a change of 23%, against a bar of 9% and 39% for predicting no change", "least_change_taken_as_resolved": "26%"}, "mean bond length": {"bar": "missed, with an error in a change of 2.7% among films, against a bar of 2% and 22% for predicting no change", "least_change_taken_as_resolved": "4%"}, "mean coordination number": {"bar": "missed, with an error in a change of 13% (15% among films), against a bar of 10% and 69% for predicting no change", "least_change_taken_as_resolved": "17%"}}}, "known_limit": "In the comparison with measurements, five of nine films with much La or Zr had a calculated κ of 1.6 to 1.8 times the measured one, though two of LaLuO₃ had a third too little. So a rise in κ that comes from adding either may not be real.", "atoms_in_the_cell": {"Ge": 3, "La": 12, "O": 62, "Te": 19}, "density_g_per_cm3": 5.708, "youngs_modulus_gpa": 44.479, "mean_coordination": 5.206, "mean_bond_length_angstrom": 2.247, "formation_energy_ev_per_atom": -2.098, "static_dielectric_constant": 17.609, "refractive_index": 2.063, "tauc_gap_ev": 3.768, "bulk_modulus_gpa": 41.622, "shear_modulus_gpa": 16.824, "electronic_dielectric_constant": 4.066, "hse06_gap_between_levels_at_gamma_ev": 3.685, "failures": [], "structure_from_the_learned_potential": {"cubic_cell_side_angstrom": 11.516, "positions_angstrom": {"Ge": [[3.657, 0.281, 3.88], [4.588, 4.862, 11.057], [4.271, 4.625, 2.647]], "La": [[5.396, 10.264, 6.176], [7.819, 5.953, 10.537], [1.674, 2.693, 2.148], [7.388, 0.042, 2.987], [7.965, 6.508, 3.202], [1.145, 6.788, 3.004], [6.496, 2.319, 9.165], [1.77, 9.146, 6.017], [4.673, 8.09, 1.405], [9.648, 3.374, 4.265], [10.872, 9.864, 8.828], [4.886, 2.621, 5.655]], "O": [[6.57, 0.856, 7.002], [11.495, 4.91, 9.345], [8.985, 3.715, 10.028], [8.185, 1.513, 4.912], [5.619, 10.28, 1.498], [0.777, 9.248, 3.779], [3.405, 0.438, 2.111], [1.239, 11.008, 7.826], [6.111, 4.137, 10.612], [8.682, 5.254, 5.555], [9.352, 8.13, 4.259], [10.101, 7.313, 10.126], [7.488, 4.239, 3.586], [2.275, 7.831, 1.118], [3.735, 0.833, 7.099], [8.476, 10.106, 8.824], [8.191, 4.815, 1.145], [5.912, 11.382, 9.701], [10.776, 3.138, 1.786], [5.035, 3.271, 3.426], [3.256, 4.278, 6.215], [3.459, 7.71, 3.488], [1.026, 9.069, 10.359], [11.112, 8.207, 1.42], [5.412, 5.97, 2.527], [0.608, 0.279, 2.319], [4.109, 2.324, 9.623], [6.301, 8.74, 7.653], [6.339, 3.99, 7.013], [0.454, 7.642, 8.141], [0.429, 4.18, 6.15], [8.279, 7.567, 1.041], [10.516, 1.908, 6.182], [10.706, 11.284, 10.734], [10.496, 9.596, 6.395], [8.434, 2.482, 7.706], [6.137, 1.23, 1.222], [2.857, 1.744, 4.394], [7.857, 10.271, 5.361], [0.959, 5.123, 1.256], [4.985, 6.535, 11.253], [1.551, 6.688, 5.419], [3.956, 4.038, 0.975], [8.343, 2.114, 2.305], [2.674, 4.833, 3.263], [8.526, 5.453, 8.235], [6.448, 8.602, 10.371], [3.446, 9.853, 11.515], [9.009, 10.164, 1.968], [0.79, 11.501, 5.168], [6.123, 6.275, 8.785], [3.979, 8.008, 6.212], [3.139, 4.835, 9.998], [5.377, 0.481, 4.293], [8.264, 1.015, 10.288], [3.371, 10.325, 4.731], [3.608, 9.784, 7.876], [10.295, 5.594, 2.869], [1.753, 2.428, 11.226], [0.371, 2.53, 4.085], [6.122, 8.041, 4.359], [10.809, 1.998, 9.171]], "Te": [[1.787, 5.333, 6.737], [8.486, 0.832, 6.647], [11.268, 10.839, 3.647], [7.026, 3.426, 1.921], [2.395, 3.085, 9.621], [0.883, 1.901, 5.783], [8.873, 8.742, 5.937], [9.968, 3.712, 8.384], [7.283, 5.619, 6.807], [7.422, 10.457, 10.318], [1.627, 9.521, 0.563], [4.671, 0.185, 0.623], [0.38, 6.753, 9.815], [9.562, 8.928, 0.656], [5.248, 7.936, 8.958], [4.607, 6.959, 4.785], [10.03, 1.509, 10.876], [10.604, 4.869, 1.103], [2.963, 11.404, 8.537]]}}, "structure_relaxed_by_dft": {"cubic_cell_side_angstrom": 11.553, "positions_angstrom": {"Ge": [[3.662, 0.29, 3.894], [4.634, 4.874, 11.097], [4.296, 4.645, 2.664]], "La": [[5.409, 10.329, 6.21], [7.883, 5.955, 10.564], [1.686, 2.707, 2.158], [7.423, 0.042, 3.029], [7.982, 6.539, 3.216], [1.14, 6.834, 3.003], [6.491, 2.301, 9.18], [1.789, 9.153, 6.044], [4.658, 8.121, 1.39], [9.698, 3.393, 4.295], [10.902, 9.898, 8.842], [4.877, 2.64, 5.684]], "O": [[6.605, 0.886, 7.008], [11.529, 4.946, 9.328], [9.063, 3.73, 10.059], [8.226, 1.533, 4.937], [5.607, 10.306, 1.536], [0.752, 9.258, 3.844], [3.427, 0.476, 2.116], [1.267, 10.999, 7.845], [6.145, 4.14, 10.605], [8.698, 5.204, 5.591], [9.322, 8.13, 4.328], [10.144, 7.301, 10.173], [7.533, 4.261, 3.571], [2.256, 7.902, 1.121], [3.755, 0.814, 7.125], [8.517, 10.148, 8.862], [8.22, 4.78, 1.12], [5.945, 11.417, 9.689], [10.825, 3.172, 1.819], [5.059, 3.313, 3.485], [3.267, 4.314, 6.222], [3.462, 7.733, 3.491], [1.02, 9.099, 10.384], [11.109, 8.253, 1.462], [5.421, 6.015, 2.561], [0.636, 0.202, 2.359], [4.095, 2.338, 9.632], [6.322, 8.775, 7.654], [6.338, 3.996, 7.054], [0.416, 7.669, 8.155], [0.463, 4.175, 6.05], [8.307, 7.567, 1.044], [10.551, 1.89, 6.196], [10.714, 11.332, 10.744], [10.492, 9.646, 6.412], [8.466, 2.505, 7.72], [6.15, 1.224, 1.286], [2.849, 1.752, 4.416], [7.869, 10.313, 5.38], [0.942, 5.162, 1.27], [5.053, 6.551, 11.295], [1.57, 6.7, 5.425], [4.03, 4.035, 0.988], [8.365, 2.112, 2.333], [2.676, 4.845, 3.235], [8.551, 5.408, 8.256], [6.463, 8.671, 10.365], [3.43, 9.92, 0.004], [9.01, 10.163, 2.008], [0.788, 11.519, 5.196], [6.211, 6.338, 8.797], [4.003, 8.071, 6.199], [3.164, 4.848, 10.056], [5.386, 0.49, 4.312], [8.286, 1.031, 10.319], [3.38, 10.363, 4.746], [3.649, 9.818, 7.929], [10.312, 5.615, 2.874], [1.789, 2.447, 11.282], [0.351, 2.448, 4.077], [6.132, 8.091, 4.331], [10.836, 2.009, 9.203]], "Te": [[1.772, 5.326, 6.717], [8.515, 0.867, 6.669], [11.304, 10.855, 3.69], [7.069, 3.425, 1.929], [2.402, 3.118, 9.675], [0.868, 1.878, 5.783], [8.866, 8.794, 5.988], [10.014, 3.717, 8.409], [7.312, 5.596, 6.836], [7.44, 10.502, 10.335], [1.618, 9.58, 0.535], [4.701, 0.19, 0.663], [0.377, 6.774, 9.822], [9.569, 8.948, 0.687], [5.291, 7.966, 8.961], [4.631, 7.016, 4.777], [10.05, 1.516, 10.899], [10.638, 4.889, 1.122], [2.975, 11.429, 8.558]]}}, "run_times": ["melt and quench on the learned potential PET-MAD-S 1.6 (with VASP's single points, to correct its pressure), 6 runs (96 to 104 atoms): 5,228 to 7,738 s each on 4 vCPUs (AMD EPYC, Intel Xeon).", "r²SCAN+rVV10 relaxation in VASP, 6 runs (96 to 104 atoms): 769 to 8,176 s each on 16 vCPUs (AMD EPYC, Intel Xeon).", "r²SCAN response to a field in VASP, 4 runs (96 to 104 atoms): 1,338 to 3,126 s each on 16 vCPUs (AMD EPYC, Intel Xeon).", "r²SCAN+rVV10 force constants in VASP, 4 runs (96 to 104 atoms): 1,752 to 3,993 s each on 16 vCPUs (AMD EPYC, Intel Xeon).", "r²SCAN+rVV10 elastic constants in VASP, 6 runs (96 to 104 atoms): 3,212 to 6,155 s each on 16 vCPUs (AMD EPYC, Intel Xeon).", "HSE06 levels in VASP, 4 runs (96 to 104 atoms): 310 to 587 s each on 16 vCPUs (AMD EPYC, Intel Xeon).", "r²SCAN optical spectrum in VASP, 4 runs (96 to 104 atoms): 935 to 1,657 s each on 16 vCPUs (AMD EPYC, Intel Xeon)."]}